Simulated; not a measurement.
{"series": "Se on N in GaN", "what_changes": "the dopant's concentration, and with it the shape of its ordered array", "about": "These values are gathered from the members' own records, and the series may have further members that aren't given here. A pair of members is compared in the methods that have both. The methods disagree on it if two put it in opposite orders, each by more than any stated margin, and it's otherwise too close to tell if one is within that margin. Signs are counted likewise. A percentage is null where the mean size is within the margin. Agreement between methods doesn't show that they're right.", "quantities": [{"quantity": "free electrons for each dopant, with holes negative", "methods_and_checks": ["Plane-wave PAW calculations in VASP 6.6.1 (our patched build) of ordered supercells with the undoped lattice, on r²SCAN's structures (with rVV10 in a layered host), with no spin–orbit coupling. Our own script unfolds their bands onto the host's."], "members": [{"member": "1.39% of the N sites (6.1×10²⁰ cm⁻³)", "r²SCAN": 1.0, "TASK": 1.0, "LAK": 1.0}, {"member": "2.08% of the N sites (9.2×10²⁰ cm⁻³)", "HSE06": 1.0, "r²SCAN": 1.0, "TASK": 1.0, "LAK": 1.0}, {"member": "2.78% of the N sites (1.2×10²¹ cm⁻³)", "HSE06": 1.0, "r²SCAN": 1.0, "TASK": 1.0, "LAK": 1.0}, {"member": "6.25% of the N sites (2.7×10²¹ cm⁻³)", "note": "In HSE06, r²SCAN, TASK and LAK its carriers are neither clearly free nor clearly bound. In HSE06, r²SCAN, TASK and LAK a band edge isn't well defined."}], "agreement": {"margin": 0.15, "all methods": {"on_each_member's_sign": {"agree": 3, "disagree": 0}, "on_each_pair's_order": {"agree": 0, "disagree": 0, "too_close_to_tell": 3}}, "TASK against r²SCAN": {"on_each_member's_sign": {"agree": 3, "disagree": 0}, "on_each_pair's_order": {"agree": 0, "disagree": 0, "too_close_to_tell": 3}, "mean_difference": 0.0, "mean_absolute_difference_as_percent_of_the_mean_size": 0.0, "mean_absolute_difference_in_changes_between_members_as_percent_of_their_mean_size": null}, "LAK against r²SCAN": {"on_each_member's_sign": {"agree": 3, "disagree": 0}, "on_each_pair's_order": {"agree": 0, "disagree": 0, "too_close_to_tell": 3}, "mean_difference": 0.0, "mean_absolute_difference_as_percent_of_the_mean_size": 0.0, "mean_absolute_difference_in_changes_between_members_as_percent_of_their_mean_size": null}, "HSE06 against r²SCAN": {"on_each_member's_sign": {"agree": 2, "disagree": 0}, "on_each_pair's_order": {"agree": 0, "disagree": 0, "too_close_to_tell": 1}, "mean_difference": 0.0, "mean_absolute_difference_as_percent_of_the_mean_size": 0.0, "mean_absolute_difference_in_changes_between_members_as_percent_of_their_mean_size": null}}}, {"quantity": "the change in the gap between the host's band edges, at the undoped lattice, in eV", "methods_and_checks": ["Plane-wave PAW calculations in VASP 6.6.1 (our patched build) of ordered supercells with the undoped lattice, on r²SCAN's structures (with rVV10 in a layered host), with no spin–orbit coupling. Our own script unfolds their bands onto the host's. None of these functionals has the carriers' dynamical screening, which narrows a real doped crystal's gap, and only the hybrid has part of their exchange. The gap's narrowing by carriers missed our check: for Si in β-Ga₂O₃ and Zn in GaAs, HSE06 gave only about 12% of that inferred from measurements, and the meta-GGAs about 5%. For 11 isovalent dopants in tetrahedral hosts and In₂O₃, HSE06's change of gap, with the lattice free, always had the measured sign, and a median error of 0.02 eV, or 18% (15 to 34% in the meta-GGAs). It missed our check on the differences between one host's dopants. The array's shape matters. For 147 dopants in two shapes of cell, scaled to one concentration, r²SCAN's change of gap differed by a median of 0.012 eV (28% of it), and for one in ten by over 0.04 eV, or more than its own size. The edges are the host's own, at Γ and at Γ, and each is the mean of any states that the dopant splits, at one k-point of the cell. Its own states, a split-off one or another valley may lie further into the gap."], "members": [{"member": "1.39% of the N sites (6.1×10²⁰ cm⁻³)", "r²SCAN": -0.005, "TASK": -0.02, "LAK": -0.004}, {"member": "2.08% of the N sites (9.2×10²⁰ cm⁻³)", "HSE06": -0.094, "r²SCAN": -0.004, "TASK": -0.022, "LAK": -0.003}, {"member": "2.78% of the N sites (1.2×10²¹ cm⁻³)", "HSE06": -0.14, "r²SCAN": -0.022, "TASK": -0.053, "LAK": -0.02}, {"member": "6.25% of the N sites (2.7×10²¹ cm⁻³)", "note": "In HSE06, r²SCAN, TASK and LAK its carriers are neither clearly free nor clearly bound. In HSE06, r²SCAN, TASK and LAK a band edge isn't well defined."}], "agreement": {"margin": 0.01, "all methods": {"on_each_member's_sign": {"agree": 1, "disagree": 0, "too_close_to_tell": 2}, "on_each_pair's_order": {"agree": 2, "disagree": 0, "too_close_to_tell": 1}}, "TASK against r²SCAN": {"on_each_member's_sign": {"agree": 1, "disagree": 0, "too_close_to_tell": 2}, "on_each_pair's_order": {"agree": 2, "disagree": 0, "too_close_to_tell": 1}, "mean_difference": -0.0213, "mean_absolute_difference_as_percent_of_the_mean_size": 206.5, "mean_absolute_difference_in_changes_between_members_as_percent_of_their_mean_size": 88.9}, "LAK against r²SCAN": {"on_each_member's_sign": {"agree": 1, "disagree": 0, "too_close_to_tell": 2}, "on_each_pair's_order": {"agree": 2, "disagree": 0, "too_close_to_tell": 1}, "mean_difference": 0.00133, "mean_absolute_difference_as_percent_of_the_mean_size": 12.9, "mean_absolute_difference_in_changes_between_members_as_percent_of_their_mean_size": 5.6}, "HSE06 against r²SCAN": {"on_each_member's_sign": {"agree": 1, "disagree": 0, "too_close_to_tell": 1}, "on_each_pair's_order": {"agree": 1, "disagree": 0}, "mean_difference": -0.104, "mean_absolute_difference_as_percent_of_the_mean_size": 800.0, "mean_absolute_difference_in_changes_between_members_as_percent_of_their_mean_size": 155.6}}}, {"quantity": "the change in the gap once the lattice is free, in eV", "methods_and_checks": ["Plane-wave PAW calculations in VASP 6.6.1 (our patched build) of ordered supercells with the undoped lattice, on r²SCAN's structures (with rVV10 in a layered host), with no spin–orbit coupling. Our own script unfolds their bands onto the host's. None of these functionals has the carriers' dynamical screening, which narrows a real doped crystal's gap, and only the hybrid has part of their exchange. The gap's narrowing by carriers missed our check: for Si in β-Ga₂O₃ and Zn in GaAs, HSE06 gave only about 12% of that inferred from measurements, and the meta-GGAs about 5%. For 11 isovalent dopants in tetrahedral hosts and In₂O₃, HSE06's change of gap, with the lattice free, always had the measured sign, and a median error of 0.02 eV, or 18% (15 to 34% in the meta-GGAs). It missed our check on the differences between one host's dopants. The array's shape matters. For 147 dopants in two shapes of cell, scaled to one concentration, r²SCAN's change of gap differed by a median of 0.012 eV (28% of it), and for one in ten by over 0.04 eV, or more than its own size. The edges are the host's own, at Γ and at Γ, and each is the mean of any states that the dopant splits, at one k-point of the cell. Its own states, a split-off one or another valley may lie further into the gap. To that is added the undoped host's change of gap, in r²SCAN, under the strain that would free the doped cell."], "members": [{"member": "1.39% of the N sites (6.1×10²⁰ cm⁻³)", "r²SCAN": -0.099, "TASK": -0.114, "LAK": -0.098}, {"member": "2.08% of the N sites (9.2×10²⁰ cm⁻³)", "HSE06": -0.234, "r²SCAN": -0.144, "TASK": -0.162, "LAK": -0.143}, {"member": "2.78% of the N sites (1.2×10²¹ cm⁻³)", "HSE06": -0.325, "r²SCAN": -0.207, "TASK": -0.237, "LAK": -0.205}, {"member": "6.25% of the N sites (2.7×10²¹ cm⁻³)", "note": "In HSE06, r²SCAN, TASK and LAK its carriers are neither clearly free nor clearly bound. In HSE06, r²SCAN, TASK and LAK a band edge isn't well defined."}], "agreement": {"margin": 0.01, "all methods": {"on_each_member's_sign": {"agree": 3, "disagree": 0}, "on_each_pair's_order": {"agree": 3, "disagree": 0}}, "TASK against r²SCAN": {"on_each_member's_sign": {"agree": 3, "disagree": 0}, "on_each_pair's_order": {"agree": 3, "disagree": 0}, "mean_difference": -0.021, "mean_absolute_difference_as_percent_of_the_mean_size": 14.0, "mean_absolute_difference_in_changes_between_members_as_percent_of_their_mean_size": 13.9}, "LAK against r²SCAN": {"on_each_member's_sign": {"agree": 3, "disagree": 0}, "on_each_pair's_order": {"agree": 3, "disagree": 0}, "mean_difference": 0.00133, "mean_absolute_difference_as_percent_of_the_mean_size": 0.9, "mean_absolute_difference_in_changes_between_members_as_percent_of_their_mean_size": 0.9}, "HSE06 against r²SCAN": {"on_each_member's_sign": {"agree": 2, "disagree": 0}, "on_each_pair's_order": {"agree": 1, "disagree": 0}, "mean_difference": -0.104, "mean_absolute_difference_as_percent_of_the_mean_size": 59.3, "mean_absolute_difference_in_changes_between_members_as_percent_of_their_mean_size": 44.4}}}, {"quantity": "the Fermi level's depth into the conduction band, in eV", "methods_and_checks": ["Plane-wave PAW calculations in VASP 6.6.1 (our patched build) of ordered supercells with the undoped lattice, on r²SCAN's structures (with rVV10 in a layered host), with no spin–orbit coupling. Our own script unfolds their bands onto the host's. The rise of the absorption edge, or of the Fermi level over the valence edge, missed our check: for 10 donors in oxides and GaN, HSE06's was always above the measured one, by a median of 0.24 eV, or 82%, and the meta-GGAs' by 0.23 to 0.29 eV. It had the right order in 39 of the 41 pairs of one lab's samples that differ by over 0.05 eV. Between two shapes of cell, for 120 donors and acceptors in r²SCAN, the dopant's effect on the Fermi level differed by a median of 0.006 eV (2% of its depth), and for one in ten by over 0.04 eV (9%). Its effect on the mass differed by under 4% of the mass for nine in ten."], "members": [{"member": "1.39% of the N sites (6.1×10²⁰ cm⁻³)", "r²SCAN": 0.961, "TASK": 0.937, "LAK": 0.921}, {"member": "2.08% of the N sites (9.2×10²⁰ cm⁻³)", "HSE06": 1.165, "r²SCAN": 1.156, "TASK": 1.138, "LAK": 1.116}, {"member": "2.78% of the N sites (1.2×10²¹ cm⁻³)", "HSE06": 1.336, "r²SCAN": 1.313, "TASK": 1.299, "LAK": 1.272}], "agreement": {"margin": 0.03, "all methods": {"on_each_member's_sign": {"agree": 3, "disagree": 0}, "on_each_pair's_order": {"agree": 3, "disagree": 0}}, "TASK against r²SCAN": {"on_each_member's_sign": {"agree": 3, "disagree": 0}, "on_each_pair's_order": {"agree": 3, "disagree": 0}, "mean_difference": -0.0187, "mean_absolute_difference_as_percent_of_the_mean_size": 1.6, "mean_absolute_difference_in_changes_between_members_as_percent_of_their_mean_size": 2.8}, "LAK against r²SCAN": {"on_each_member's_sign": {"agree": 3, "disagree": 0}, "on_each_pair's_order": {"agree": 3, "disagree": 0}, "mean_difference": -0.0403, "mean_absolute_difference_as_percent_of_the_mean_size": 3.5, "mean_absolute_difference_in_changes_between_members_as_percent_of_their_mean_size": 0.3}, "HSE06 against r²SCAN": {"on_each_member's_sign": {"agree": 2, "disagree": 0}, "on_each_pair's_order": {"agree": 1, "disagree": 0}, "mean_difference": 0.016, "mean_absolute_difference_as_percent_of_the_mean_size": 1.3, "mean_absolute_difference_in_changes_between_members_as_percent_of_their_mean_size": 8.9}}}, {"quantity": "the electrons' optical mass, in free electron masses", "methods_and_checks": ["Plane-wave PAW calculations in VASP 6.6.1 (our patched build) of ordered supercells with the undoped lattice, on r²SCAN's structures (with rVV10 in a layered host), with no spin–orbit coupling. Our own script unfolds their bands onto the host's. The masses missed our check against measured plasma energies: for 10 pairs of host and dopant, HSE06's median error was 32%, and the meta-GGAs' 19 to 34%. In HSE06, Mo in In₂O₃ got no mass, and counts as a miss. P in Ge was within 1%, Sn in In₂O₃ about 10% too light, C in GaAs 45% too heavy, and Nb in SrTiO₃ 65% too light. Two labs' masses for Al in ZnO themselves differ by a factor of 1.8. Between two shapes of cell, for 120 donors and acceptors in r²SCAN, the dopant's effect on the Fermi level differed by a median of 0.006 eV (2% of its depth), and for one in ten by over 0.04 eV (9%). Its effect on the mass differed by under 4% of the mass for nine in ten."], "members": [{"member": "1.39% of the N sites (6.1×10²⁰ cm⁻³)", "r²SCAN": 0.372, "TASK": 0.364, "LAK": 0.375}, {"member": "2.08% of the N sites (9.2×10²⁰ cm⁻³)", "HSE06": 0.404, "r²SCAN": 0.424, "TASK": 0.411, "LAK": 0.424}, {"member": "2.78% of the N sites (1.2×10²¹ cm⁻³)", "HSE06": 0.442, "r²SCAN": 0.469, "TASK": 0.451, "LAK": 0.467}], "agreement": {"margin": 0.04, "all methods": {"on_each_member's_sign": {"agree": 3, "disagree": 0}, "on_each_pair's_order": {"agree": 2, "disagree": 0, "too_close_to_tell": 1}}, "TASK against r²SCAN": {"on_each_member's_sign": {"agree": 3, "disagree": 0}, "on_each_pair's_order": {"agree": 2, "disagree": 0, "too_close_to_tell": 1}, "mean_difference": -0.013, "mean_absolute_difference_as_percent_of_the_mean_size": 3.1, "mean_absolute_difference_in_changes_between_members_as_percent_of_their_mean_size": 10.3}, "LAK against r²SCAN": {"on_each_member's_sign": {"agree": 3, "disagree": 0}, "on_each_pair's_order": {"agree": 3, "disagree": 0}, "mean_difference": 0.000333, "mean_absolute_difference_as_percent_of_the_mean_size": 0.4, "mean_absolute_difference_in_changes_between_members_as_percent_of_their_mean_size": 5.2}, "HSE06 against r²SCAN": {"on_each_member's_sign": {"agree": 2, "disagree": 0}, "on_each_pair's_order": {"agree": 0, "disagree": 0, "too_close_to_tell": 1}, "mean_difference": -0.0235, "mean_absolute_difference_as_percent_of_the_mean_size": 5.3, "mean_absolute_difference_in_changes_between_members_as_percent_of_their_mean_size": 15.6}}}, {"quantity": "the electrons' optical mass over that of the undoped host's rigid bands with as many, less one, in %", "methods_and_checks": ["Plane-wave PAW calculations in VASP 6.6.1 (our patched build) of ordered supercells with the undoped lattice, on r²SCAN's structures (with rVV10 in a layered host), with no spin–orbit coupling. Our own script unfolds their bands onto the host's. Between two shapes of cell, for 120 donors and acceptors in r²SCAN, the dopant's effect on the Fermi level differed by a median of 0.006 eV (2% of its depth), and for one in ten by over 0.04 eV (9%). Its effect on the mass differed by under 4% of the mass for nine in ten."], "members": [{"member": "1.39% of the N sites (6.1×10²⁰ cm⁻³)", "r²SCAN": 1.0, "TASK": 1.0, "LAK": 1.0}, {"member": "2.08% of the N sites (9.2×10²⁰ cm⁻³)", "HSE06": -1.0, "r²SCAN": 1.0, "TASK": 1.0, "LAK": 1.0}, {"member": "2.78% of the N sites (1.2×10²¹ cm⁻³)", "HSE06": -1.0, "r²SCAN": 1.0, "TASK": 2.0, "LAK": 2.0}], "agreement": {"margin": 8.0, "all methods": {"on_each_member's_sign": {"agree": 0, "disagree": 0, "too_close_to_tell": 3}, "on_each_pair's_order": {"agree": 0, "disagree": 0, "too_close_to_tell": 3}}, "TASK against r²SCAN": {"on_each_member's_sign": {"agree": 0, "disagree": 0, "too_close_to_tell": 3}, "on_each_pair's_order": {"agree": 0, "disagree": 0, "too_close_to_tell": 3}, "mean_difference": 0.333, "mean_absolute_difference_as_percent_of_the_mean_size": null, "mean_absolute_difference_in_changes_between_members_as_percent_of_their_mean_size": null}, "LAK against r²SCAN": {"on_each_member's_sign": {"agree": 0, "disagree": 0, "too_close_to_tell": 3}, "on_each_pair's_order": {"agree": 0, "disagree": 0, "too_close_to_tell": 3}, "mean_difference": 0.333, "mean_absolute_difference_as_percent_of_the_mean_size": null, "mean_absolute_difference_in_changes_between_members_as_percent_of_their_mean_size": null}, "HSE06 against r²SCAN": {"on_each_member's_sign": {"agree": 0, "disagree": 0, "too_close_to_tell": 2}, "on_each_pair's_order": {"agree": 0, "disagree": 0, "too_close_to_tell": 1}, "mean_difference": -2.0, "mean_absolute_difference_as_percent_of_the_mean_size": null, "mean_absolute_difference_in_changes_between_members_as_percent_of_their_mean_size": null}}}, {"quantity": "the rise of the vertical absorption edge with electrons, at the undoped lattice, in eV", "methods_and_checks": ["Plane-wave PAW calculations in VASP 6.6.1 (our patched build) of ordered supercells with the undoped lattice, on r²SCAN's structures (with rVV10 in a layered host), with no spin–orbit coupling. Our own script unfolds their bands onto the host's. None of these functionals has the carriers' dynamical screening, which narrows a real doped crystal's gap, and only the hybrid has part of their exchange. The rise of the absorption edge, or of the Fermi level over the valence edge, missed our check: for 10 donors in oxides and GaN, HSE06's was always above the measured one, by a median of 0.24 eV, or 82%, and the meta-GGAs' by 0.23 to 0.29 eV. It had the right order in 39 of the 41 pairs of one lab's samples that differ by over 0.05 eV."], "members": [{"member": "1.39% of the N sites (6.1×10²⁰ cm⁻³)", "r²SCAN": 1.074, "TASK": 1.037, "LAK": 1.034}, {"member": "2.08% of the N sites (9.2×10²⁰ cm⁻³)", "HSE06": 1.232, "r²SCAN": 1.305, "TASK": 1.272, "LAK": 1.265}, {"member": "2.78% of the N sites (1.2×10²¹ cm⁻³)", "HSE06": 1.391, "r²SCAN": 1.476, "TASK": 1.436, "LAK": 1.436}], "agreement": {"margin": 0.03, "all methods": {"on_each_member's_sign": {"agree": 3, "disagree": 0}, "on_each_pair's_order": {"agree": 3, "disagree": 0}}, "TASK against r²SCAN": {"on_each_member's_sign": {"agree": 3, "disagree": 0}, "on_each_pair's_order": {"agree": 3, "disagree": 0}, "mean_difference": -0.0367, "mean_absolute_difference_as_percent_of_the_mean_size": 2.9, "mean_absolute_difference_in_changes_between_members_as_percent_of_their_mean_size": 1.7}, "LAK against r²SCAN": {"on_each_member's_sign": {"agree": 3, "disagree": 0}, "on_each_pair's_order": {"agree": 3, "disagree": 0}, "mean_difference": -0.04, "mean_absolute_difference_as_percent_of_the_mean_size": 3.1, "mean_absolute_difference_in_changes_between_members_as_percent_of_their_mean_size": 0.0}, "HSE06 against r²SCAN": {"on_each_member's_sign": {"agree": 2, "disagree": 0}, "on_each_pair's_order": {"agree": 1, "disagree": 0}, "mean_difference": -0.079, "mean_absolute_difference_as_percent_of_the_mean_size": 5.7, "mean_absolute_difference_in_changes_between_members_as_percent_of_their_mean_size": 7.0}}}, {"quantity": "the lattice's mean linear strain over the dopants' density, in Å³", "methods_and_checks": ["r²SCAN in VASP 6.6.1 (our patched build): the stress of an ordered supercell, relaxed at the undoped lattice, over the host's stiffness. Against measured lattices, for 17 dopants in Si, Ge, diamond, GaAs, GaSb and two oxides, the median error in the strain over the dopants' density was 0.25 Å³, or 9%, with every sign right, which passed our check. In those oxides, Nb's in SrTiO₃ was 1% too large, and Sn's in In₂O₃ 37% too small. It has no layered host."], "members": [{"member": "1.39% of the N sites (6.1×10²⁰ cm⁻³)", "r²SCAN": 7.1}, {"member": "2.08% of the N sites (9.2×10²⁰ cm⁻³)", "r²SCAN": 7.08}, {"member": "2.78% of the N sites (1.2×10²¹ cm⁻³)", "r²SCAN": 7.07}, {"member": "6.25% of the N sites (2.7×10²¹ cm⁻³)", "note": "In HSE06, r²SCAN, TASK and LAK its carriers are neither clearly free nor clearly bound. In HSE06, r²SCAN, TASK and LAK a band edge isn't well defined.", "r²SCAN": 6.4}]}]}